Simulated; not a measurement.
{"material": "amorphous SiO₂/largely crystalline HfO₂ with an oxide layer of 50% La and 50% Pr", "family": "dipole layers between amorphous silica and largely crystalline hafnia", "design": {"dopant": "Pr", "codopant": "La", "share": 50}, "added_cations_1e14_per_cm2": {"La": 3.63, "Pr": 3.63}, "method": "Learned potentials made this structure. NEP89 quenched the two films, and PET-MAD relaxed them, and then, with every mass set to 25 u, melted the middle of the stack at 5000 K, held it at 3200 K for 4.5 ps, cooled it to 1400 K in 9 ps and then to 100 K, and relaxed it. r²SCAN in our DFT code at 500 eV (PAW, Γ point, dipole correction) then relaxed it for up to 12 steps, towards 0.12 eV/Å. Atoms tagged 0 stayed where the potentials put them, and those tagged 2 moved as one body. The undoped stacks' and crystalline oxides' values were calculated beforehand in our DFT code, with the same PAW files. A threshold shift is the vacuum step of a blank, which is the same stack with a layer of HfO₂, less this stack's. The learned potential is poor for open 4f shells, so it melted La in place of Pr, and only the DFT relaxation tells the two apart. There Pr is trivalent, with its 4f electrons held in the core, so their levels are left out of the gap.", "check_against_measurements": "This method missed its check: for six elements, differences between mean shifts were 0.32 V off, where 0.25 was allowed and predicting no change gives 0.44. That supports a large change's direction, and not its size. The other quantities are unchecked. No measured shift was compared for Pr.", "limits": "There is no silicon channel, gate metal or fixed charge, and the layer was put at the interface by hand. The potentials have no explicit long-range electrostatics. PET-MAD's energies favour large dipoles more than r²SCAN's do, so it probably exaggerates differences between layers. The slab's free faces can set its gap. The melt's height is fixed by an assumed volume for each oxide, which the added thickness mostly repeats.", "note": "This is one small glass. Its step scatters from glass to glass by 0.6 to 1.2 V, depending on the layer, so only the mean of many is a prediction. A state's shares are as our DFT code divides it among the atoms, and another division would give other shares.", "caution": "Some of these results are doubtful; see the notes after them.", "zero_of_the_shifts": "The blank only adds HfO₂ to HfO₂, which should shift nothing, yet its vacuum step lies 0.26 ± 0.05 V from that of the stack with no layer, for an unknown cause. So the zero of these shifts is unsure by about that much, and those from the blank were mostly more negative than the measured ones.", "threshold_shift_of_all_cells_V": {"mean": -0.665, "standard_error": 0.074, "cells": 126, "mean_from_the_stack_with_no_layer": -0.4}, "r2SCAN": {"vacuum_step_hafnia_less_silica_eV": -2.026, "slab_gap_eV": 3.761, "highest_filled_state_shares": {"O": 0.94, "Si": 0.04, "Hf": 0.0, "La": 0.0, "Pr": 0.02}, "lowest_empty_state_shares": {"O": 0.4, "Si": 0.0, "Hf": 0.6, "La": 0.0, "Pr": 0.0}, "threshold_shift_V": 0.386, "largest_force_left_eV_per_angstrom": 0.073, "dopants": {"La": {"effective_coordination_number": 5.73, "oxygen_bond_angstrom": 2.446, "share_of_its_oxygens_on_Si": 0.37, "share_of_its_oxygens_on_Hf": 0.58}, "Pr": {"effective_coordination_number": 5.57, "oxygen_bond_angstrom": 2.422, "share_of_its_oxygens_on_Si": 0.76, "share_of_its_oxygens_on_Hf": 0.24}}, "Si_O_Si_bridges": 40, "oxygens_on_one_Si": 16, "O_O_bonds": 0}, "HSE06_on_that_structure": {"vacuum_step_hafnia_less_silica_eV": -2.208, "slab_gap_eV": 4.764}, "structure_from_the_learned_potentials": {"cell_angstrom": [10.5, 10.5, 29.0], "elements": "O O Si O Si O Si O O O O Si O Si O O Si O O O O O O Si O O O O Si O O O Si Si Si O O Si O O Si O Si O O Si Si O O Si O Si Si O Si Si O O O O O O O O O O O Si O O Si Si O O Hf Hf O O O Hf Hf O O O O Hf Hf O Hf O Hf Hf O O O O O O O Hf Hf O O O O O O O O O Hf Hf O O O Hf Hf O O Hf O Hf O O O O Hf O Hf Hf O Hf Hf O O O O O Hf O Hf O O O La O La O Pr O La O O Pr Pr Pr O O O O O O La O", "tags": "00001100111011010101000000110000100001011011001110101111010001100100101011122122111212212221211121221111211112211212122221222111222112221212122111111111111111111111", "positions_angstrom": [[2.664, 7.051, 7.307], [5.564, 3.476, 7.778], [6.219, 0.589, 6.808], [2.446, 10.055, 8.718], [3.204, 2.435, 13.033], [5.538, 0.62, 10.081], [6.163, 3.412, 6.278], [1.375, 8.033, 5.274], [8.429, 7.411, 15.972], [6.973, 7.409, 10.038], [1.368, 7.764, 9.719], [8.824, 4.387, 7.096], [4.372, 1.619, 12.294], [6.071, 3.669, 10.836], [7.292, 1.156, 7.92], [0.956, 5.464, 10.918], [5.41, 6.345, 5.784], [4.282, 6.952, 9.694], [6.736, 7.254, 5.475], [8.095, 0.184, 10.292], [0.376, 8.959, 7.526], [8.032, 5.595, 7.776], [9.531, 3.603, 8.336], [0.558, 3.048, 8.358], [3.46, 4.846, 8.357], [6.916, 9.828, 6.074], [6.19, 3.801, 12.418], [7.152, 2.663, 10.161], [0.179, 8.973, 5.927], [4.008, 6.889, 5.09], [3.392, 2.081, 8.379], [5.607, 4.732, 5.461], [1.104, 3.885, 11.294], [7.649, 8.38, 6.266], [3.836, 6.4, 8.234], [9.908, 4.815, 5.955], [5.872, 1.86, 5.811], [10.271, 4.077, 13.895], [5.21, 6.528, 7.383], [0.28, 9.978, 10.176], [7.961, 8.584, 14.96], [7.77, 8.082, 7.876], [5.62, 6.574, 10.566], [9.415, 6.799, 9.699], [9.162, 8.438, 5.628], [3.307, 0.58, 7.756], [8.034, 6.84, 8.844], [10.455, 3.485, 12.357], [10.384, 7.707, 11.973], [0.934, 4.253, 5.85], [2.505, 3.505, 12.04], [4.21, 3.451, 8.642], [7.049, 1.147, 9.582], [6.083, 10.022, 12.442], [1.053, 9.24, 8.985], [4.94, 0.264, 11.558], [0.987, 2.714, 5.228], [4.595, 3.354, 10.209], [1.383, 4.032, 7.379], [1.86, 5.415, 5.217], [4.829, 0.07, 7.504], [1.041, 3.037, 9.902], [9.827, 2.82, 14.826], [2.594, 0.757, 6.301], [7.766, 3.491, 6.296], [6.308, 5.153, 10.182], [0.278, 0.039, 5.421], [2.464, 6.873, 5.687], [3.682, 9.727, 11.652], [0.528, 1.597, 7.61], [0.29, 6.913, 10.607], [1.073, 1.298, 6.08], [4.684, 1.786, 17.935], [4.932, 6.592, 15.209], [8.742, 1.561, 19.768], [2.517, 8.709, 23.489], [1.047, 8.712, 22.095], [1.957, 3.1, 16.751], [9.018, 8.72, 21.888], [2.519, 1.707, 23.488], [8.84, 5.361, 19.726], [9.243, 9.452, 14.388], [4.612, 4.948, 17.893], [1.371, 10.46, 23.91], [0.158, 8.723, 18.351], [2.518, 5.205, 23.486], [10.435, 3.458, 22.373], [5.306, 8.912, 18.01], [7.772, 5.211, 23.473], [3.816, 6.958, 23.859], [5.181, 6.96, 22.383], [3.822, 1.59, 19.753], [3.815, 10.458, 23.864], [6.626, 4.464, 16.164], [4.601, 3.455, 20.198], [10.114, 5.204, 18.149], [9.018, 1.71, 21.891], [8.033, 10.264, 19.077], [1.05, 5.208, 22.09], [5.179, 10.459, 22.386], [2.596, 1.492, 15.639], [7.22, 4.884, 18.735], [5.015, 0.022, 20.312], [1.88, 1.971, 19.296], [3.764, 8.713, 21.903], [2.829, 10.136, 19.06], [10.306, 6.897, 20.249], [7.149, 2.462, 19.351], [7.005, 1.687, 16.722], [6.293, 8.71, 22.09], [5.182, 3.458, 22.383], [9.098, 8.746, 19.741], [9.94, 3.462, 20.143], [6.296, 1.708, 22.096], [3.639, 3.051, 14.49], [10.437, 6.96, 22.372], [4.208, 8.719, 19.669], [9.068, 6.963, 23.841], [6.625, 10.457, 23.908], [7.77, 8.711, 23.475], [9.021, 5.211, 21.888], [3.864, 5.334, 19.704], [1.371, 3.46, 23.91], [9.067, 10.462, 23.851], [3.767, 1.706, 21.902], [1.538, 6.674, 16.553], [1.035, 6.787, 18.441], [2.811, 7.28, 19.212], [7.773, 1.708, 23.479], [10.433, 10.462, 22.376], [3.816, 3.455, 23.859], [5.677, 0.149, 16.969], [1.006, 0.131, 18.516], [6.296, 5.211, 22.089], [6.626, 3.463, 23.904], [1.374, 6.957, 23.904], [5.096, 6.915, 20.24], [9.066, 3.461, 23.844], [0.776, 3.446, 18.389], [3.767, 5.205, 21.902], [6.202, 3.361, 17.782], [1.049, 1.71, 22.094], [6.627, 6.961, 23.902], [1.982, 4.896, 19.118], [3.173, 5.106, 15.75], [9.178, 5.283, 13.874], [6.507, 6.695, 17.338], [5.356, 6.804, 12.116], [6.803, 5.325, 13.96], [7.235, 7.877, 13.7], [0.258, 7.116, 14.539], [10.348, 0.017, 20.264], [6.962, 9.626, 15.742], [4.609, 8.408, 13.695], [1.476, 9.788, 12.176], [8.121, 9.012, 11.645], [1.135, 4.867, 14.369], [7.978, 7.229, 19.221], [1.143, 0.393, 16.496], [2.171, 8.259, 13.736], [9.981, 1.728, 18.099], [4.151, 0.233, 15.723], [9.112, 1.04, 15.863], [2.106, 1.309, 13.646]]}, "structure_after_r2SCAN": {"cell_angstrom": [10.5, 10.5, 29.0], "elements": "O O Si O Si O Si O O O O Si O Si O O Si O O O O O O Si O O O O Si O O O Si Si Si O O Si O O Si O Si O O Si Si O O Si O Si Si O Si Si O O O O O O O O O O O Si O O Si Si O O Hf Hf O O O Hf Hf O O O O Hf Hf O Hf O Hf Hf O O O O O O O Hf Hf O O O O O O O O O Hf Hf O O O Hf Hf O O Hf O Hf O O O O Hf O Hf Hf O Hf Hf O O O O O Hf O Hf O O O La O La O Pr O La O O Pr Pr Pr O O O O O O La O", "tags": "00001100111011010101000000110000100001011011001110101111010001100100101011122122111212212221211121221111211112211212122221222111222112221212122111111111111111111111", "positions_angstrom": [[2.664, 7.051, 7.307], [5.564, 3.476, 7.778], [6.219, 0.589, 6.808], [2.446, 10.055, 8.718], [3.327, 2.366, 12.844], [5.696, 0.603, 10.004], [6.163, 3.412, 6.278], [1.375, 8.033, 5.274], [8.593, 7.45, 15.722], [7.01, 7.455, 10.065], [1.441, 7.715, 9.628], [8.824, 4.387, 7.096], [4.502, 1.553, 12.14], [6.12, 3.706, 10.753], [7.292, 1.156, 7.92], [1.024, 5.418, 10.803], [5.41, 6.345, 5.784], [4.298, 6.982, 9.677], [6.736, 7.254, 5.475], [8.3, 0.372, 10.266], [0.376, 8.959, 7.526], [8.032, 5.595, 7.776], [9.531, 3.603, 8.336], [0.558, 3.048, 8.358], [3.46, 4.846, 8.357], [6.916, 9.828, 6.074], [6.247, 3.773, 12.33], [7.213, 2.752, 10.054], [0.179, 8.973, 5.927], [4.008, 6.889, 5.09], [3.392, 2.081, 8.379], [5.607, 4.732, 5.461], [1.177, 3.852, 11.217], [7.649, 8.38, 6.266], [3.836, 6.4, 8.234], [9.908, 4.815, 5.955], [5.872, 1.86, 5.811], [10.376, 4.11, 13.75], [5.21, 6.528, 7.383], [0.265, 9.85, 10.188], [8.076, 8.539, 14.649], [7.77, 8.082, 7.876], [5.638, 6.61, 10.543], [9.434, 6.833, 9.7], [9.162, 8.438, 5.628], [3.307, 0.58, 7.756], [8.035, 6.837, 8.847], [10.513, 3.441, 12.249], [10.56, 7.672, 11.911], [0.934, 4.253, 5.85], [2.592, 3.471, 11.927], [4.21, 3.451, 8.642], [7.172, 1.211, 9.554], [6.32, 10.032, 12.362], [1.069, 9.207, 8.963], [5.155, 0.209, 11.473], [0.987, 2.714, 5.228], [4.63, 3.37, 10.192], [1.383, 4.032, 7.379], [1.86, 5.415, 5.217], [4.829, 0.07, 7.504], [1.094, 2.972, 9.864], [9.993, 2.906, 14.76], [2.594, 0.757, 6.301], [7.766, 3.491, 6.296], [6.336, 5.202, 10.112], [0.278, 0.039, 5.421], [2.464, 6.873, 5.687], [3.946, 9.618, 11.54], [0.528, 1.597, 7.61], [0.372, 6.873, 10.53], [1.073, 1.298, 6.08], [4.664, 1.705, 17.478], [5.14, 6.594, 15.038], [8.826, 1.47, 19.374], [2.589, 8.614, 23.095], [1.119, 8.617, 21.702], [2.11, 3.064, 16.448], [9.09, 8.625, 21.494], [2.591, 1.612, 23.094], [8.933, 5.254, 19.343], [9.3, 9.483, 14.059], [4.683, 4.86, 17.534], [1.443, 10.366, 23.516], [0.266, 8.62, 17.983], [2.59, 5.11, 23.092], [10.507, 3.364, 21.979], [5.394, 8.804, 17.66], [7.844, 5.116, 23.079], [3.888, 6.863, 23.465], [5.253, 6.865, 21.989], [3.886, 1.503, 19.356], [3.887, 10.363, 23.47], [6.735, 4.395, 15.847], [4.694, 3.35, 19.804], [10.204, 5.113, 17.767], [9.09, 1.615, 21.497], [8.136, 10.16, 18.652], [1.122, 5.113, 21.696], [5.251, 10.364, 21.992], [2.801, 1.412, 15.428], [7.298, 4.757, 18.411], [5.094, -0.056, 19.92], [1.948, 1.868, 18.935], [3.836, 8.618, 21.509], [2.919, 10.041, 18.673], [10.395, 6.805, 19.884], [7.207, 2.307, 18.952], [7.065, 1.592, 16.363], [6.365, 8.616, 21.696], [5.254, 3.364, 21.989], [9.193, 8.654, 19.34], [10.006, 3.363, 19.766], [6.368, 1.613, 21.702], [3.789, 2.954, 14.294], [10.509, 6.865, 21.978], [4.29, 8.628, 19.298], [9.14, 6.868, 23.447], [6.697, 10.362, 23.514], [7.842, 8.616, 23.081], [9.093, 5.117, 21.494], [3.934, 5.246, 19.334], [1.443, 3.365, 23.516], [9.139, 10.367, 23.458], [3.839, 1.611, 21.508], [1.726, 6.601, 16.282], [1.143, 6.676, 18.126], [2.895, 7.176, 18.923], [7.845, 1.614, 23.085], [10.505, 10.367, 21.982], [3.888, 3.36, 23.465], [5.775, 0.047, 16.638], [1.096, 0.032, 18.139], [6.368, 5.116, 21.695], [6.698, 3.368, 23.51], [1.446, 6.862, 23.51], [5.196, 6.82, 19.85], [9.138, 3.366, 23.45], [0.861, 3.356, 17.986], [3.839, 5.111, 21.509], [6.264, 3.29, 17.409], [1.121, 1.616, 21.7], [6.699, 6.866, 23.509], [2.049, 4.793, 18.799], [3.333, 5.088, 15.399], [9.283, 5.301, 13.71], [6.588, 6.631, 17.043], [5.34, 6.726, 12.094], [6.928, 5.377, 13.719], [7.43, 7.775, 13.386], [0.385, 7.131, 14.369], [10.419, -0.081, 19.887], [6.96, 9.499, 15.371], [4.816, 8.471, 13.624], [1.757, 9.691, 12.04], [8.411, 9.06, 11.458], [1.264, 4.897, 14.116], [8.073, 7.12, 18.895], [1.287, 0.322, 16.157], [2.37, 8.238, 13.65], [10.072, 1.636, 17.722], [4.296, 0.038, 15.345], [9.156, 1.043, 15.478], [2.236, 1.222, 13.435]]}, "notes_on_the_results": {"known_limit": "Where our DFT code holds a lanthanide's 4f shell in the core, it uses pslibrary's PAW files with an added f projector. That projector was set by agreement with VASP, so a repeat in VASP isn't wholly independent. "}, "run_times": ["melt and quench of 2 cells with the learned potential PET-MAD, 64 runs (164 atoms): 2,612 to 6,873 s each on 4 vCPUs (AMD EPYC, Intel Xeon).", "r²SCAN relaxation in our DFT code, 126 runs (164 atoms): 172 to 1,145 s each on 16 vCPUs (AMD EPYC, Intel Xeon).", "HSE06 single point in our DFT code, 4 runs (164 atoms): 485 to 807 s each on 16 vCPUs (AMD EPYC, Intel Xeon)."]}